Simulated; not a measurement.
{"formula": "Sr2MnN3", "space_group": "Cmce", "property": "band gap and magnetic moments under pressure", "method": {"name": "r²SCAN, from cells of slightly less and more volume with the shape and atoms relaxed, at 0 K", "program": "dft", "known_error": "In our tests of r²SCAN on nine mostly stiff crystals without moments, the gap's dE/d ln V was on average 1.0 eV from the measured one and its dE/dP 7 meV per GPa, though a soft crystal's error per GPa can be many times that, and those tests say nothing of a magnet's slopes."}, "notes": ["The remaining notes are on the crystal's structure and ground state.", "r²SCAN can choose the wrong magnetic order, or give one to a crystal that really has none."], "caution": "Some of these results are doubtful; see the notes after them.", "values": {"gap_slope_with_pressure_meV_per_GPa": 2.5, "gap_slope_with_log_volume_eV": -0.24, "least_direct_gap_slope_with_log_volume_eV": -0.24, "log_moment_slope_with_log_volume": 0.44, "hydrostatic_bulk_modulus_GPa": 95.6}, "structure": {"cell": {"a": 5.578, "b": 10.903, "c": 12.208}, "sites": [["Sr", "8f", 0, 0.0569, 0.1448], ["Sr", "8f", 0, 0.1402, 0.5777], ["Mn", "8f", 0, 0.2457, 0.3355], ["N", "8e", 0.25, 0.281, 0.25], ["N", "8f", 0, 0.089, 0.366], ["N", "8f", 0, 0.1606, 0.9507]], "relaxed_in": "r²SCAN", "starting_structure": "a guess, made by putting other elements into another crystal's structure, and relaxing or resizing it with learned potentials"}, "ground_state": {"method": "r²SCAN", "program": "dft", "energy_above_hull_meV_per_atom": 8, "band_gap_eV": 0.51, "magnetic_order": "antiferromagnetic"}, "notes_on_the_results": {"notes": ["With 2% less and more volume (steps of 0.02 in ln V), and the shape and atoms relaxed, in the same magnetic order, the pressure changes by +1.99 and −1.83 GPa, which is a bulk modulus of 95.6 GPa. Each 1% of volume changes a by 0.33%, b by 0.43% and c by 0.23%.", "The r²SCAN gap changes by +5 meV when squeezed and by −5 meV when stretched, so dE/d ln V is −0.24 eV and dE/dP is 2.5 meV per GPa.", "The gap stays direct, so the least direct gap has nearly the same slope.", "The integral of the spin density's size, which is 0.31 μB per atom, changes by −0.86% when squeezed and by +0.89% when stretched, so d ln m/d ln V is 0.44.", "A slope of under 1 eV in the volume is within the method's error, so even its sign is unsure.", "The remaining notes are on the crystal's structure and ground state.", "The crystal's relaxation began in space group C2/c with 24 atoms in the primitive cell, and ended within 0.03 Å of the higher symmetry of space group Cmce.", "The crystal lies 8 meV per atom above another structure of this formula, one built by analogy with a form of Sr₂CrN₃, in space group P-1.", "Without a U, the gap in r²SCAN of a compound with moments on an open d shell can be several times too narrow."]}, "run_times": {"this_property": ["r²SCAN relaxation in a fixed cell, 6 runs (24 atoms, 147 k-points, spin-polarised): from 44 s (1 step) to 3.0 min (5 steps) on 16 vCPUs (Intel Xeon), summing to 11 min.", "r²SCAN single point with band energies, 3 runs (24 atoms, 147 k-points, spin-polarised): from 53 s (bands at 53 k-points) to 66 s (bands at 55 k-points) on 16 vCPUs (Intel Xeon), summing to 3.0 min.", "Together these used 3.7 vCPU-hours."]}}